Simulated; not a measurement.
{"subject": "Diffusion of one Mg adatom on bare tetragonal W₂N(001), of the β-Mo₂N type", "series": ["Adatoms on bare tetragonal W₂N(001), of the β-Mo₂N type, in which the adatom changes", "Mg adatoms on bare faces of compounds and semiconductors, in which the substrate changes"], "substrate": "The cell has W₆₄N₃₂ and one adatom, in 12.10 × 12.10 Å at 90°, and is 21.8 Å high. The slab was cut from the bulk crystal, with 4 atomic layers. The lowest 2 are held at the bulk's places. The best arrangements from annealing with the learned potential PET-MAD-S were at most 0.01 eV lower in DFT. Its lattice constants are r²SCAN+rVV10's. This ordered crystal is a model of the cubic phase, whose N atoms are disordered. So a structure in which the slab's atoms have moved far can count some of that gain as binding. The clean slab was relaxed in each semilocal method, also from one random shake, which found nothing lower by over 0.02 eV.", "method": {"rev-vdW-DF2": "Plane-wave PAW in the DFT code, with a cutoff of 510 eV (the middle of a smooth one), 3 × 3 k-points centred on Γ, Gaussian smearing of 0.15 eV extrapolated to zero, and a dipole correction. Sites and saddles were run without spin, unless a test of each found a lower magnetic state. Each site and saddle is converged to 0.03 eV/Å on DFT's own forces, and each saddle's DFT curvature along its path is negative or nearly zero, unless a doubt says otherwise. Forces had an SCF tolerance of 1e-6 eV an atom, which is looser than the default. Each energy had the default, and the program's search for lower electronic states. In a magnetic slab that search keeps the order of the slab's moments.", "r²SCAN+rVV10": "Converged in the same way in the same cell, with a cutoff of 510 eV. Its points began at rev-vdW-DF2's, and it had no search of its own for other sites or paths.", "RPBE": "Converged in the same way in the same cell, with a cutoff of 510 eV. Its points began at rev-vdW-DF2's, and it had no search of its own for other sites or paths.", "search": "The learned potential PET-MAD-S v1.6.0 and then PET-OMAD-S v1.0.0, corrected to this case's 26 rev-vdW-DF2 points, proposed the structures. From 9 unlike places it found 2 sites and traced 1 path between sites. Exchange with the surface's atoms isn't covered. Every energy here is DFT's, but which sites a saddle joins, and the stability of each point in other directions, rest on that corrected potential.", "left_out": "The energies have no zero-point or thermal part, and no spin–orbit coupling. The cell is neutral, and the surface has no defects but those named."}, "known_errors": ["Against 87 measured barriers on flat faces, mostly of metals, r²SCAN+rVV10's median error is 26% (0.08 eV), more often too high than too low, which misses our mark of 20%. Between cases that share an adatom or a substrate and differ by over 0.1 eV, it has the right order in 169 of 186 pairs, with a mean error of 47% of the mean difference. The measurements have errors too, and those of different laboratories sometimes differ severalfold. Only 9 of them aren't on metals (Ge(001), Si(001), TiO2(110), graphene), and there the median error is 31% (0.09 eV), or 26% in PBEsol.", "Against 26 measured adsorption energies of metal atoms, nearly all on metals, r²SCAN+rVV10's median error is 26% (0.53 eV; always guessing the measured median gives 15%), and it binds too strongly in 21. That misses our mark of 10%.", "A harder search from other starts, begun on another potential, was made for 19 random cases of this sort (4 slower ones, on the less symmetric faces above all, had not ended, and may do worse). It changed 1 of 18 barriers by over 0.03 eV (+0.12 eV), and 3 more had a value in only one of the searches. Rearranged structures are only met by chance, and it met one over 0.1 eV below the usual search's lowest in 4 of those cases. In one its lowest site was 0.1 eV (3%) lower.", "Thicker or wider slabs of this sort weren't tried with an adatom."], "meanings": "An adsorption energy is from the clean slab and the free atom, and is negative where the atom binds. A barrier for hopping is the highest saddle on the lowest route that was found from the adatom's lowest site to a copy of it, less that site's energy. A structure counts as rearranged, and not as a site, if an atom of the slab has left its place, or if the adatom lies over 2 Å below where it would touch the slab from above (by covalent radii).", "doubts": ["Some of these results are doubtful; see the notes after them."], "energies_eV": {"barrier for hopping, in the easiest direction": {"rev-vdW-DF2": 0.452, "r²SCAN+rVV10": 0.57, "RPBE": 0.424}, "adsorption energy": {"rev-vdW-DF2": -1.822, "r²SCAN+rVV10": -2.21, "RPBE": -1.431}}, "agreement_between_methods": ["The barrier for hopping spans 0.146 eV among these 3 methods, or 30% of their mean size.", "The adsorption energy spans 0.779 eV among these 3 methods, or 43% of their mean size.", "They agree on the sign of each energy that more than one of them gives."], "rates_per_second": {"about": "At 25, 100, 250 and 400 °C, for crossing one copy of that saddle from the site that its barrier counts from, by transition-state theory with no tunnelling or recrossing. Every method takes rev-vdW-DF2's prefactors, which treat the adatom alone, on a held slab, as a quantum harmonic oscillator. The prefactors haven't been checked against measurements, and an error of 0.1 eV in a barrier changes a rate 49-fold at 25 °C and 5.6-fold at 400 °C.", "hopping, in the easiest direction": {"prefactor": "6.1e12, 6.0e12, 5.9e12, 5.9e12 (from vibrations of 4.3, 5.1 and 6.2 THz at the site, and 3.8 and 6.2 THz across the saddle)", "rev-vdW-DF2": "1.4e5, 4.7e6, 2.6e8, 2.4e9", "r²SCAN+rVV10": "1.4e3, 1.2e5, 1.9e7, 3.2e8", "RPBE": "4.1e5, 1.1e7, 4.9e8, 3.9e9", "fastest_over_slowest": "2.9e2, 94, 25, 12"}}, "routes_in_rev-vdW-DF2": {"barrier for hopping, in the easiest direction": "Routes of this height span the whole plane. On the corrected potential one of them has 2 moves, of 3.0 and 3.0 Å, and advances by (3.0, 3.0) Å."}, "sites_and_saddles_in_rev-vdW-DF2": {"lowest site": {"nearest_neighbours_A": "2 W at 2.91, 2 W at 2.95", "height_over_the_clean_slab's_outermost_atom_A": 1.74, "most_displaced_atom_of_the_slab": "N, by 0.07 Å", "adatom's_Bader_charge_e": 0.98, "adatom's_Hirshfeld_moment_muB": 0.0, "change_in_the_work_function_eV": -0.16, "atoms_around_the_adatom_A": "Mg 0.00 0.00 0.00; W 1.51 -1.51 -1.97; W -1.51 1.51 -1.97; W 1.50 1.50 -2.05; W -1.50 -1.50 -2.05; N 3.06 -0.01 -1.80; N 0.00 -3.07 -1.80; N -0.01 3.07 -1.80; N -3.07 0.01 -1.80; W 0.00 0.00 -3.74"}, "saddle of the hop": {"energy_over_the_lowest_site_eV": 0.452, "nearest_neighbours_A": "1 N at 2.74, 1 W at 2.84, 1 W at 2.87", "height_over_the_clean_slab's_outermost_atom_A": 2.11, "most_displaced_atom_of_the_slab": "N, by 0.13 Å", "adatom's_Bader_charge_e": 0.78, "adatom's_Hirshfeld_moment_muB": 0.0, "change_in_the_work_function_eV": -0.28, "adatom's_rough_share_of_the_motion_along_the_path": 0.99, "atoms_around_the_adatom_A": "Mg 0.00 0.00 0.00; N 1.58 -0.10 -2.23; W 0.05 1.44 -2.45; W 0.00 -1.66 -2.34; N -1.48 2.96 -2.14; N -1.49 -3.14 -2.11; W -2.98 1.43 -2.37; W 3.09 1.47 -2.37; W -2.98 -1.59 -2.46"}, "other site 1": {"energy_over_the_lowest_site_eV": 0.143, "nearest_neighbours_A": "1 N at 2.15, 2 W at 3.05, 2 W at 3.06", "height_over_the_clean_slab's_outermost_atom_A": 1.86, "most_displaced_atom_of_the_slab": "N, by 0.30 Å", "adatom's_Bader_charge_e": 0.94, "adatom's_Hirshfeld_moment_muB": 0.0, "change_in_the_work_function_eV": -0.15, "atoms_around_the_adatom_A": "Mg 0.00 0.00 0.00; N 0.00 0.00 -2.15; W 1.57 1.57 -2.08; W -1.57 -1.58 -2.08; W -1.50 1.50 -2.20; W 1.50 -1.50 -2.20"}}, "clean_surface": {"work_function_eV": {"rev-vdW-DF2": 4.22, "r²SCAN+rVV10": 3.87, "RPBE": 3.7}, "top_layer's_d_band_centre_from_the_Fermi_level_eV": {"rev-vdW-DF2": {"W": -0.22}}, "largest_Hirshfeld_moment_of_an_atom_muB": {"rev-vdW-DF2": 0.0, "r²SCAN+rVV10": 0.42, "RPBE": 0.0}}, "free_atom": {"moment_muB": {"rev-vdW-DF2": 0.0, "r²SCAN+rVV10": 0.0, "RPBE": 0.0}}, "notes_on_the_results": {"doubts": ["For the lowest site, the program warned in r²SCAN+rVV10 that it couldn't confirm the electronic state as the lowest.", "The clean slab is magnetic in r²SCAN+rVV10 (up to 0.42 μB on an atom), but not in rev-vdW-DF2 and RPBE. That magnetism may be an error of the functional, which its values then carry."]}, "run_times": ["r²SCAN+rVV10 relaxation of a clean slab (96 atoms): 4,241 s on 16 vCPUs (AMD EPYC).", "rev-vdW-DF2 relaxation of a clean slab, 2 runs (96 atoms): 83 to 609 s each on 16 vCPUs (AMD EPYC).", "search for sites and paths on the learned potential PET-MAD-S v1.6.0 (97 atoms): 130 s on 8 vCPUs (AMD EPYC).", "rev-vdW-DF2 single points that steer the search in the DFT code, 4 runs (97 atoms): 73 to 308 s each on 16 vCPUs (AMD EPYC, Intel Xeon).", "search for sites and paths on the learned potential PET-OMAD-S v1.0.0, corrected to the DFT points so far, 3 runs (97 atoms): 100 to 155 s each on 8 vCPUs (AMD EPYC).", "rev-vdW-DF2 points that settle a minimum, and its search for lower states, in the DFT code, 2 runs (97 atoms): 726 to 1,591 s each on 16 vCPUs (AMD EPYC, Intel Xeon).", "rev-vdW-DF2 points that settle a saddle, and its search for lower states, in the DFT code (97 atoms): 1,138 s on 16 vCPUs (Intel Xeon).", "rev-vdW-DF2 single point of a clean slab, with the search for lower states, in the DFT code (96 atoms): 494 s on 16 vCPUs (AMD EPYC).", "rev-vdW-DF2 states of a free atom in the DFT code (1 atoms): 17 s on 8 vCPUs (AMD EPYC).", "rev-vdW-DF2 single points for the adatom's vibrations in the DFT code, 2 runs (97 atoms): 366 to 564 s each on 16 vCPUs (AMD EPYC, Intel Xeon).", "r²SCAN+rVV10 single point of a clean slab, with the search for lower states, in the DFT code (96 atoms): 2,862 s on 16 vCPUs (AMD EPYC).", "r²SCAN+rVV10 states of a free atom in the DFT code (1 atoms): 47 s on 8 vCPUs (AMD EPYC).", "r²SCAN+rVV10 points that settle a minimum, and its search for lower states, in the DFT code, 2 runs (97 atoms): 2,182 to 2,962 s each on 32 vCPUs (AMD EPYC, Intel Xeon).", "r²SCAN+rVV10 points that settle a saddle, and its search for lower states, in the DFT code (97 atoms): 4,411 s on 32 vCPUs (Intel Xeon).", "RPBE relaxation of a clean slab, 2 runs (96 atoms): 103 to 472 s each on 16 vCPUs (AMD EPYC).", "RPBE single point of a clean slab, with the search for lower states, in the DFT code (96 atoms): 574 s on 16 vCPUs (AMD EPYC).", "RPBE states of a free atom in the DFT code (1 atoms): 10 s on 8 vCPUs (AMD EPYC).", "RPBE points that settle a minimum, and its search for lower states, in the DFT code, 2 runs (97 atoms): 1,305 to 1,810 s each on 16 vCPUs (Intel Xeon).", "RPBE points that settle a saddle, and its search for lower states, in the DFT code (97 atoms): 1,048 s on 16 vCPUs (AMD EPYC)."]}